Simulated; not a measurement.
{"formula": "Nb2AlC", "space_group": "P6_3/mmc", "property": "core-level shift in X-ray photoemission", "of": {"line": "Al 2p", "reference": "aluminium, in space group 225"}, "method": {"name": "r²SCAN without spin–orbit coupling, with a core electron lifted to the Fermi level on one atom in a supercell of 72 atoms, and the valence electrons relaxed (ΔSCF). Our own script subtracts the reference crystal's result", "program": "VASP 6.6.1", "known_error": "In our tests on 43 lines of metals it missed the measured shifts by 0.3 eV on average, and Pd's and Pt's in intermetallics were about 0.6 too high."}, "notes": ["A positive shift is a higher binding energy than the reference's. The initial-state part is from the level's depth in the ground state, and the screening part is positive where the hole is screened less well than in the reference. Satellites, vibrations and surfaces are left out.", "The level's depth is from the crystal's own cell, and the screening part from two runs of the supercell with the same settings, with the hole and without. There the hole's atom is a species of its own, and the others may have softer PAW files.", "The reference was calculated at its measured structure."], "structure": {"cell": {"a": 3.104, "c": 13.954}, "sites": [["Nb", "4f", "1/3", "2/3", 0.5894], ["Al", "2c", "1/3", "2/3", 0.25], ["C", "2a", 0, 0, 0]], "relaxed_in": "r²SCAN", "starting_structure": "a calculated one from the Materials Project"}, "values": {"binding_energy_from_the_fermi_level_eV": 72.23, "binding_energy_shift_eV": -0.47, "initial_state_part_eV": -0.73, "screening_part_eV": 0.26, "counted_from": "the Fermi level", "reference_counted_from": "the Fermi level"}, "ground_state": {"method": "r²SCAN", "program": "our DFT code", "energy_above_hull_meV_per_atom": 1, "magnetic_order": "none"}, "run_times": {"this_property": ["VASP, r²SCAN ground state with its core levels, 2 runs: 12 s (1 atom, 23×23×23 k-mesh) and 75 s (8 atoms, 1,024 k-points) on 16 vCPUs (AMD EPYC).", "VASP, r²SCAN ΔSCF core-level binding energy from a ground state and a core-hole run, 2 runs: 77 s (27 atoms, 4×4×4 k-mesh) and 13 min (72 atoms, 48 k-points) on 16 vCPUs (AMD EPYC).", "Together these used 4.2 vCPU-hours.", "Its runs, timed or not, include those on its reference."]}}